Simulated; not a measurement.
{"formula": "Cu2ZnMnTe4", "space_group": "I-42m", "property": "lattice thermal conductivity", "of": {"temperature_K": 600}, "method": {"name": "the phonons' Boltzmann equation with three-phonon, four-phonon and isotope scattering but none by electrons or spins, and wave-like tunnelling between branches, on forces from r²SCAN+rVV10", "program": "The DFT code, phono3py 4.13 and FourPhonon 1.3, with our own scripts for the force constants", "known_error": "In our tests near 300 K, some in PBEsol, crystals that were too anharmonic for this method or had imaginary modes came out at 0.3 to 4 times the measured value."}, "notes": ["The crystal is taken as perfectly ordered, and any mixing of its elements on one kind of site, as in a solid solution, would usually lower the conductivity, and greatly if their masses differ widely.", "The forces are those of the ferromagnetic state that was calculated, at 0 K. Heat that the spins carry is left out, and so is their scattering of phonons. That scattering would lower the lattice's part, above all where the spins are disordered. In r²SCAN+rVV10 the crystal has no gap, or one of under 0.1 eV. Heat that electrons carry, which is most of a good metal's, is left out, and so is their scattering of phonons. In our test, InAs, InSb and black phosphorus, whose calculated gaps are under 0.1 eV, came within 13% of their measured conductivities. Cu, TiC and θ-TaN came within 15% of the lattice's part in published calculations that have that scattering, but W was 4 times as high. Al was about 2 to 3.5 times as high as published even without it. TiN, HfN, TaC and NbC, which were checked for their high values, were 4 to 9 times as high as published lattice parts.", "The supercells' electrons are smeared by 0.2 eV, which weakens any anomaly that comes from the Fermi surface.", "Wavevectors q are in the reciprocal axes of the conventional cell.", "The values leave out spin–orbit coupling.", "The remaining notes are on the crystal's structure and ground state.", "r²SCAN+rVV10 can give a metal moments that are too large, or that the real one lacks, and can choose the wrong order."], "caution": "Some of these results are doubtful; see the notes after them.", "values": {"conductivity_W_per_m_K": null}, "structure": {"cell": {"a": 5.974, "c": 11.982}, "sites": [["Cu", "4d", 0, 0.5, 0.25], ["Zn", "2a", 0, 0, 0], ["Mn", "2b", 0, 0, 0.5], ["Te", "8i", 0.2514, 0.2514, 0.3686]], "relaxed_in": "r²SCAN+rVV10", "starting_structure": "a calculated one from the Open Quantum Materials Database"}, "ground_state": {"method": "r²SCAN+rVV10", "program": "dft", "energy_above_hull_meV_per_atom": 76, "magnetic_order": "ferromagnetic"}, "notes_on_the_results": {"notes": ["The conductivity isn't settled, since in displacements as large as thermal motion's at 600 K the cubic forces are 37.9% of the harmonic ones, and we trust force constants of the lattice at rest only up to 30%. Its phonons' widths are on average 5.4% of their frequencies. The fitted force constants give no imaginary phonon.", "The solution itself came to 1.76 W/(m K), as a mean over directions. That and the figures below may be far off, and count as no values. In our tests, crystals that were too anharmonic mostly came out at 0.4 to 0.9 times their measured conductivities, but CuI at 4 times. The force constants were fitted to the forces in 140 randomly displaced supercells, without the long-range forces of Born charges, which need a gap.", "By direction, the solution came to 1.76 W/(m K) in the plane of a and b, and 1.76 along c.", "The heat capacity is 1.54 MJ/(m³ K). In displacements as large as classical thermal motion's, the cubic forces are 38% of the harmonic ones. The strongest bonds set that figure, which says little of a loosely held atom. Over all the modes, most of which carry little heat, the phonons' widths are on average 5.4% of their frequencies, and would be 1.7% without four-phonon scattering. Four-phonon collisions make 37% of the scattering of those that carry the heat.", "Half of the heat is carried by phonons below 27 cm⁻¹, and nine tenths below 76, in a spectrum that reaches 218 and whose widest gap runs from 135 to 159. Half is carried by free paths of over 28 nm, in modes that hold 1.3% of the heat capacity. Half is carried by phonons that are faster than 1.5 km/s, and half by those that live longer than 18 ps. These medians follow whichever modes still carry the heat, so more scattering can raise them.", "By frequency, in steps of 10 cm⁻¹ from zero, the shares of the heat are 6, 23, 26, 18, 6, 6, 3, 3, 3 and 2%, with 4% above 100. By branch, counted from the lowest at each wavevector, the first 6 carry 25, 24, 27, 1, 2 and 3%, and the other 18 together 18%.", "These are the 8 modes with the largest shares of the heat on this mesh of 1,210 wavevectors, each with its number of equivalent wavevectors, its frequency, speed and lifetime, and their joint share: branch 3 at q = (1/11, 0, 0), ×4, 16 cm⁻¹, 3.2 km/s, 71 ps, 5.0%; branch 3 at q = (1/11, 0, 1/5), ×8, 26 cm⁻¹, 3.3 km/s, 35 ps, 4.9%; branch 3 at q = (1/11, 1/11, 0), ×4, 25 cm⁻¹, 3.4 km/s, 46 ps, 3.2%; branch 3 at q = (0, 0, 1/5), ×2, 18 cm⁻¹, 3.2 km/s, 68 ps, 2.8%; branch 3 at q = (1/11, 1/11, 1/5), ×8, 31 cm⁻¹, 3.3 km/s, 22 ps, 2.7%; branch 1 at q = (1/11, 0, 0), ×4, 8 cm⁻¹, 1.5 km/s, 120 ps, 1.9%; branch 2 at q = (1/11, 0, 1/5), ×8, 11 cm⁻¹, 1.5 km/s, 60 ps, 1.7%; branch 2 at q = (1/11, 0, 0), ×4, 8 cm⁻¹, 1.6 km/s, 88 ps, 1.4%. The modes nearest Γ also stand for the longer waves that the mesh misses, so their shares, and those of the lowest frequencies, depend on the mesh. The four-phonon rates are sampled at random, so the lifetime and share of a mode that is scattered mostly that way can be far off.", "It would be 64% higher without four-phonon scattering, the same with one isotope of each element, and the same by relaxation times. Tunnelling between modes gives 7% of it, or 0.13 W/(m K), which is left out of the shares of the heat above. Our own correction for the longest sound waves, which phono3py's mesh samples poorly, gives 10% of the conductivity. In grains of 100 nm, whose walls scatter every phonon, it is 1.28 W/(m K), or 73% as much. That includes 0.13 W/(m K) of tunnelling, which was calculated again with the walls' scattering added to the modes' widths. Of the heat in those grains, tunnelling aside, half is carried below 32 cm⁻¹ and nine tenths below 85, and the lowest three branches carry 68%. Tunnelling isn't calculated again for the mean values without four-phonon scattering and with one isotope of each element, but is held at 0.13 W/(m K).", "By the fitted force constants, the lowest optical mode at Γ is 52 cm⁻¹, moving the atoms mostly perpendicular to c, with 62% of its kinetic energy on Te, 20% on Cu and 15% on Mn; and the lowest mode of the waves that double the cell, at q = (1/2, 0, 1/2), is 31 cm⁻¹, with 64% of its kinetic energy on Te, 20% on Cu and 14% on Zn. Under 40 cm⁻¹ the fit can be off by tens of cm⁻¹, and can hide a weak instability. A mode can be low because its atoms are heavy, so these shares needn't show which atom is held most loosely.", "At 600 K its phonons are strongly damped. Heat then also shifts their frequencies, which is left out, and can change the value by a third or more.", "A separate calculation of its harmonic spectrum, by frozen waves, found no imaginary mode at its own wavevectors."]}, "run_times": {"this_property": ["Drawing of randomly displaced supercells: 1 s on 4 vCPUs (AMD EPYC).", "r²SCAN+rVV10 single point, 144 runs (spin-polarised): from 24 s (24 atoms, 32 k-points) to 2.4 min (40 atoms, 3×3×3 k-mesh) on 16 vCPUs, summing to 2.5 h.", "phono3py and FourPhonon, phonon Boltzmann transport with three-phonon scattering and randomly sampled four-phonon processes, after a fit of force constants to given forces (8 atoms, 1,210 three-phonon q-points): 2.6 min on 16 vCPUs (Intel Xeon).", "Together these used 41 vCPU-hours."]}}